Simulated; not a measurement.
{"formula": "SrAg2SnBr6", "space_group": "R-3", "property": "band gap", "method": {"name": "HSE06, without phonons or spin–orbit coupling, but for the values that name the coupling", "program": "dft", "known_error": "In our tests on 80 compounds of Cu or Ag, HSE06 missed the measured gap by 0.35 eV on average, and was usually too narrow."}, "notes": ["HSE06's band edges were sought on its k-mesh, at points where the ground state's bands lie at or near their edges, and where its own levels pointed to a narrower gap. So a place that symmetry doesn't fix is usually taken from those bands, and is only rough.", "The change that spin–orbit coupling makes to the gap is from HSE06 made self-consistent with it.", "Coordinates of k are in the reciprocal axes of the conventional cell."], "structure": {"cell": {"a": 7.22, "c": 20.756}, "sites": [["Ag", "6c", 0, 0, 0.3313], ["Sr", "3a", 0, 0, 0], ["Sn", "3b", 0, 0, 0.5], ["Br", "18f", 0.0038, 0.352, 0.9191]], "relaxed_in": "r²SCAN+rVV10", "starting_structure": "a calculated one from the Alexandria database"}, "values": {"band_gap_eV": 3.62, "gap_type": "indirect", "valence_top_at": "near k = (0.43, 0.14, 0.25)", "conduction_bottom_at": "near k = (0, 0, 1)", "least_direct_gap_eV": 3.74, "least_direct_gap_at": "zone-boundary point k = (0.5, 0, 0.5)", "band_gap_with_spin_orbit_eV": 3.57, "least_direct_gap_with_spin_orbit_eV": 3.64}, "ground_state": {"method": "r²SCAN+rVV10", "program": "dft", "energy_above_hull_meV_per_atom": 53, "band_gap_eV": 3.02, "band_gap_with_spin_orbit_eV": 2.97, "magnetic_order": "none"}, "notes_on_the_results": {"notes": ["The remaining notes are on the crystal's structure and ground state.", "The crystal's relaxation began in space group R3 with 10 atoms in the primitive cell, and ended within 0.03 Å of the higher symmetry of space group R-3."]}, "run_times": {"this_property": ["HSE06 single point with band energies, 2 runs (10 atoms, 16 k-points): 25 s (bands at 3 k-points) and 32 s (bands at 5 k-points) on 16 vCPUs (Intel Xeon).", "HSE06+SOC single point with band energies (10 atoms, 16 k-points, bands at 3 k-points): 2.6 min on 16 vCPUs (Intel Xeon).", "Together these used 57 vCPU-minutes."]}}